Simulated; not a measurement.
{"formula": "RuIrF6", "space_group": "R-3", "property": "band gap", "method": {"name": "HSE06, without phonons or spin–orbit coupling", "program": "dft", "known_error": "In our one test on a magnet of a 4d or 5d metal HSE06's gap was about 2 eV wider than the measured one, and in 44 magnetic insulators of 3d metals it missed by 0.7 eV on average."}, "notes": ["The least direct gap is taken within one spin.", "HSE06's band edges were sought on its k-mesh, at points where the ground state's bands lie at or near their edges, and where its own levels pointed to a narrower gap. So a place that symmetry doesn't fix is usually taken from those bands, and is only rough.", "Spin–orbit coupling, which is left out, may change this gap.", "An atomic sphere holds only a third to three quarters of a 4d or 5d ion's spin.", "Coordinates of k are in the reciprocal axes of the conventional cell.", "The remaining notes are on the crystal's structure and ground state.", "The magnetic orders were compared without spin–orbit coupling, which is strong on Ru, and can change which is lowest.", "r²SCAN can choose the wrong magnetic order, or give one to a crystal that really has none."], "caution": "The crystal's structure or ground state is in some doubt; see the notes after the results.", "values": {"band_gap_eV": 2.46, "gap_type": "indirect", "valence_top_at": "zone-boundary point k = (0, 0.5, 1)", "conduction_bottom_at": "zone-boundary point k = (0.5, 0, 0.5)", "least_direct_gap_eV": 2.49, "least_direct_gap_at": "near k = (0.18, 0.42, 0.58)", "band_gap_with_spin_orbit_eV": null, "sizes_of_the_largest_moments_within_atomic_spheres_μB": {"Ru": 0.66}}, "structure": {"cell": {"a": 4.968, "c": 13.674}, "sites": [["Ru", "3a", 0, 0, 0], ["Ir", "3b", 0, 0, 0.5], ["F", "18f", 0.0036, 0.3388, 0.7511]], "relaxed_in": "r²SCAN", "starting_structure": "a calculated one from the Alexandria database"}, "ground_state": {"method": "r²SCAN", "program": "dft", "energy_above_hull_meV_per_atom": 20, "band_gap_eV": 0.68, "band_gap_with_spin_orbit_eV": 0.62, "magnetic_order": "ferromagnetic", "kind_of_order_is_decided_in_this_method": false}, "notes_on_the_results": {"notes": ["Both edges belong to the minority spin.", "HSE06 with spin–orbit coupling isn't set up here for magnets. The change that the coupling makes in r²SCAN would leave a gap of 2.40 eV, but what it does to this partly filled shell there needn't hold in HSE06.", "The remaining notes are on the crystal's structure and ground state.", "The magnetic order is undecided, since the lowest states are too close to rank with confidence."]}, "run_times": {"this_property": ["HSE06 single point with band energies (8 atoms, 81 k-points, bands at 5 k-points, spin-polarised): 23 s on 16 vCPUs (AMD EPYC)."]}}